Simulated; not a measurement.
{"formula": "Ti8In2C3N3", "space_group": "P-3m1", "property": "optical response and colour of a metal", "method": {"name": "r²SCAN", "program": "dft", "known_error": "In our tests on 21 metals, its reflectance near 633 nm missed the measured one by 4 percentage points in the median, but by 19 to 28 in copper, TiN and AuAl₂, and in an earlier test by 38 in VN."}, "notes": ["The spectrum is that of independent particles, without local fields or spin–orbit coupling. The free electrons' damping isn't calculated, but taken as 0.1 eV. The transitions between bands are smeared by 0.1 eV, and their lifetimes, which would smooth peaks and dips, are left out.", "A reflectance is a flat surface's at normal incidence, and the colour is that of its mirror reflection in daylight. They and ε are means over polarisations. The film is free-standing and has that mean ε, and the sunlight is AM1.5G. The sphere is far smaller than the wavelength, and a value for a range is a mean over photon energy.", "The lowest plasmon is taken as the first energy at which ε₁ rises through zero with an ε₂ under 2, or under 5 if that zero is sharp. The strongest peak of energy loss can lie far higher. Over 8 eV ε₁ often grazes zero, so the plasmon can be many eV wide, and another zero could have counted. Its energy hasn't been tested against measurement."], "structure": {"cell": {"a": 3.073, "c": 23.864}, "sites": [["Ti", "2c", 0, 0, 0.1503], ["Ti", "2c", 0, 0, 0.3532], ["Ti", "2d", "1/3", "2/3", 0.05], ["Ti", "2d", "1/3", "2/3", 0.4484], ["In", "2d", "1/3", "2/3", 0.2527], ["C", "1a", 0, 0, 0], ["C", "2d", "1/3", "2/3", 0.8931], ["N", "1b", 0, 0, 0.5], ["N", "2d", "1/3", "2/3", 0.6018]], "relaxed_in": "r²SCAN", "starting_structure": "a calculated one from the Open Quantum Materials Database"}, "values": {"unscreened_plasma_energy_of_free_electrons_eV": 2.22, "least_unscreened_plasma_energy_over_polarisations_eV": 1.49, "polarisation_of_plasmon_and_onset": "across c", "lowest_plasmon_eV": 13.15, "interband_onset_eV": null, "reflectance_percent": {"450 nm": 48, "550 nm": 52, "633 nm": 57, "650 nm": 57}, "permittivity_at_633_nm": {"ε1": -0.12, "ε2": 25}, "interband_ε2": {"0.5 eV": 58, "0.75 eV": 49, "1 eV": 33, "1.25 eV": 26, "1.5 eV": 29, "2 eV": 24, "3 eV": 13, "5 eV": 9.5}, "plasmonic_quality_−ε1/ε2_at_633_nm": 0.0, "colour_CIELAB": {"L*": 78, "a*": 2, "b*": 5, "C*": 6}, "sunlight_absorbed_by_an_opaque_piece_percent": 45, "daylight_through_a_10_nm_film_percent": 24, "width_of_hyperbolic_range_eV": 0.0, "absorption_of_a_small_sphere_in_water_um2_per_um3": {"400 to 700 nm": 16, "700 to 1350 nm": 4.6}, "mean_interband_ε2_from_800_to_2500_nm": 37}, "ground_state": {"method": "r²SCAN", "program": "dft", "energy_above_hull_meV_per_atom": 20, "magnetic_order": "none"}, "notes_on_the_results": {"notes": ["The free electrons' plasma energy is 2.22 eV (2.5 across c and 1.5 along c). The plasmon is given for light polarised across c, where the crystal conducts best. That polarisation's ε₁ first rises through zero at 0.57 eV, but with an ε₂ of 59 that is too damped to count as a plasmon. The lowest zero that is sharp, or has little loss, is the plasmon at 13.15 eV.", "Up to 8 eV, the mean ε₂ of the transitions between bands has a local peak of 8.9 at 6.7 eV. For light polarised across c, the ε₂ of the transitions between bands is already over 1 at 0.3 eV, the lowest energy that is looked at, so no onset is given. A clear window, in which it stays under 1 just above the plasmon, is looked for only where the plasmon lies under 5 eV.", "At 633 nm, by axis, ε is 0.54 + 23i across c and −1.4 + 28i along c. Depending on the polarisation, it reflects 56% across c and 60% along c, a contrast of 4 points.", "The absorption of a small sphere of it in water has no strong, clear peak between 0.5 and 5 eV, but rises to 50 μm² per μm³ by 5 eV. The sphere's plasmon needs ε₁ near −3.5 and a small ε₂.", "From 3.89 eV to 4.49 eV, ε₁ is negative for one polarisation and positive for another, and that is the widest of several such stretches. But to count as hyperbolic it has to be larger in size than ε₂ in both, and no such range is 0.05 eV wide. Within that stretch it comes nearest at 4.00 eV, where ε is −0.40 + 11i across c and 4.0 + 11i along c."]}, "run_times": {"this_property": ["r²SCAN single point with independent-particle optics (16 atoms, 392 k-points, 178 bands, k·p interpolation between the k-points): 1.9 min on 4 vCPUs (AMD EPYC)."]}}